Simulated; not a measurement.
{"formula": "AgAlSnSe4", "space_group": "I-4", "property": "quasiparticle band gap", "method": {"name": "G₀W₀ from r²SCAN with the DFT code's correction for the incomplete basis, without phonons or spin–orbit coupling, but for the values that name the coupling", "program": "The DFT code, with the basis correction from", "known_error": "In our tests on 29 compounds of Ag, G₀W₀ from r²SCAN with the basis correction and the self-energy's diagonal alone missed 16 measured band gaps by 0.2 eV on average (by 7% in the median) and by 0.4 at worst, and was too wide in 4 and too narrow in 12. It lay from 0.27 eV below to 0.70 eV above the 13 measured optical gaps, which excitons can lower, and differed from them by 9% in the median. Spin–orbit coupling was included in those tests."}, "notes": ["For the gap with spin–orbit coupling, each band edge is moved as the coupling moves it in r²SCAN."], "values": {"band_gap_eV": 2.42, "gap_type": "direct", "valence_top_at": "Γ", "conduction_bottom_at": "Γ", "least_direct_gap_eV": 2.42, "numerical_error_eV": 0.25, "quasiparticle_weight_at_valence_top": 0.76, "quasiparticle_weight_at_conduction_bottom": 0.79, "gap_between_the_same_states_in_r²SCAN_eV": 1.58, "gap_between_the_same_states_with_bare_exchange_eV": 7.8, "band_gap_with_spin_orbit_eV": 2.33, "least_direct_gap_with_spin_orbit_eV": 2.33}, "measured": ["Measured on AgAlSnSe4 (tetragonal): band gap 1.85 eV."], "structure": {"cell": {"a": 5.907, "c": 10.712}, "sites": [["Ag", "2a", 0, 0, 0], ["Al", "2c", 0, 0.5, 0.25], ["Sn", "2b", 0, 0, 0.5], ["Se", "8g", 0.2465, 0.2402, 0.3563]], "relaxed_in": "r²SCAN+rVV10", "starting_structure": "a calculated one from the Materials Project"}, "ground_state": {"method": "r²SCAN+rVV10", "program": "dft", "energy_above_hull_meV_per_atom": 14, "band_gap_eV": 1.55, "band_gap_with_spin_orbit_eV": 1.46, "magnetic_order": "none"}, "notes_on_the_results": {"notes": ["G₀W₀ starts from r²SCAN without rVV10, whose gap on this structure is 1.58 eV.", "On 32 k-points, with the screening and the empty bands cut off at 100 eV, G₀W₀'s gap is an unconverged 2.25 eV between the final edge states. Extrapolating the mesh, from 16 and 32 points, changes that by +0.05 eV. The DFT code's own correction for the incomplete basis, taken from two further runs on that finer mesh, one without it and one with it and with the program's own choice of bands and screening cutoff, changes it by +0.13 eV. The numerical error is about ±0.25 eV, mostly from the basis. The basis's share of that error isn't measured for this crystal, but is taken as 40% of the correction, and at least 0.25 eV.", "The compact d levels of Ag converge very slowly with the basis in GW, so where they form a band edge, the gap rests on the DFT code's correction for that basis, and may be off by a few tenths of an eV.", "As is usual, this G₀W₀ takes only the self-energy's diagonal, and linearises the quasiparticle equation. The weights Z are from the runs without the basis correction.", "The DFT code gives the quasiparticle levels and their correction for the basis, and our own scripts extrapolate them in k-points and interpolate them onto a denser mesh of k-points."]}, "run_times": {"this_property": ["G₀W₀@r²SCAN quasiparticle energies with their ground state, 2 runs (7 atoms, 474 bands, 100 eV screening cutoff): 17 s (16 k-points) and 32 s (32 k-points) on 4 vCPUs (AMD EPYC).", "r²SCAN+rVV10 single point with band energies (7 atoms, 4×4×4 k-mesh, bands at 6 k-points): 5 s on 4 vCPUs (Intel Xeon 6975P-C).", "G₀W₀@r²SCAN quasiparticle energies without the basis correction, with their ground state (7 atoms, 32 k-points, 474 bands, 100 eV screening cutoff): 82 s on 4 vCPUs (Intel Xeon).", "G₀W₀@r²SCAN quasiparticle energies with the basis correction, with their ground state (7 atoms, 32 k-points, 295 bands, 101 eV screening cutoff): 80 s on 4 vCPUs (Intel Xeon).", "r²SCAN single point, 2 runs (7 atoms): 7 s (4×4×4 k-mesh) and 19 s (200 k-points) on 4 vCPUs (Intel Xeon).", "r²SCAN single point with band energies, 2 runs (7 atoms, 4×4×4 k-mesh): 6 s (bands at 3 k-points) and 59 s (bands at 62 k-points) on 4 vCPUs (AMD EPYC).", "r²SCAN+SOC single point with band energies (7 atoms, 4×4×4 k-mesh, with a search for the band edges over many further k-points): 3 s on one H100 GPU.", "Together these used 20 vCPU-minutes and 3 s of an H100."]}}